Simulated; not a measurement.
{"formula": "Sr2Cr2O7", "space_group": "C2/m", "property": "Bader charges", "method": {"name": "r²SCAN+U (U = 1 eV on Cr), with Bader's analysis of the density", "program": "our DFT code", "known_error": "In our tests on over 100 crystals, our DFT code's and VASP's mean charges of an element differed by 0.01 e in the median, and by about 0.3 e at most, in perchlorates, where our DFT code's match a calculation with all the electrons."}, "notes": ["Sites are numbered by element in the order of the structure's list, and are given only where an element's atoms differ by 0.05 e or more.", "A Bader charge is not an oxidation state: in a salt it's usually smaller, and in an alloy it also counts how the atoms share the space.", "Our own script averages the atoms' charges, and gives any maximum of the density on a bond between two like atoms of a non-metal or metalloid to those atoms.", "The remaining notes are on the crystal's structure and ground state.", "r²SCAN+U can choose the wrong magnetic order, or give one to a crystal that really has none."], "caution": "The crystal's structure or ground state is in some doubt; see the notes after the results.", "structure": {"cell": {"a": 7.51, "b": 9.754, "c": 4.964, "beta": 100.71}, "sites": [["Sr", "4g", 0, 0.3025, 0], ["Cr", "4i", 0.2161, 0, 0.4175], ["O", "2c", 0, 0, 0.5], ["O", "4i", 0.3661, 0, 0.7117], ["O", "8j", 0.2366, 0.1421, 0.2338]], "relaxed_in": "r²SCAN+U (U = 1 eV on Cr)", "starting_structure": "a calculated one from the Alexandria database"}, "values": {"mean_charges_e": {"Sr": 1.68, "Cr": 2.12, "O": -1.08}, "charges_of_unlike_sites_e": {"O1": -1.05, "O2": -1.07, "O3": -1.1}, "mean_basin_volumes_Å3": {"Sr": 18.1, "Cr": 7.8, "O": 18.0}}, "ground_state": {"method": "r²SCAN+U", "program": "our DFT code", "energy_above_hull_meV_per_atom": 111, "magnetic_order": "antiferromagnetic", "kind_of_order_is_decided_in_this_method": false}, "repeats": [{"of": "Bader's analysis", "report": ["The program critic2 divided VASP's r²SCAN+U density of our DFT code's structure among the atoms by Bader's method.", "VASP can't search for the lowest filling of the d orbitals, so it was started from the one that our DFT code found, and kept that.", "Bader charges, in e, as each element's mean: Sr +1.67, Cr +2.09 and O −1.07."]}], "notes_on_the_results": {"notes": ["The remaining notes are on the crystal's structure and ground state.", "The magnetic order is undecided, since the lowest states are too close to rank with confidence.", "The gap depends on the order: in r²SCAN+U and on the same k-points, another state, with a net moment of 2.0 μB per formula unit, has a gap that is 0.25 eV narrower.", "In its magnetic order, a distortion shifts atoms by up to 0.02 Å, which is averaged out in the structure that is given.", "In our tests on oxides of tetravalent or pentavalent Cr, so narrow a gap in r²SCAN with a U was typically a quarter of HSE06's. So it may be several times too narrow, though the only one that we could set against measurement was too wide."]}, "run_times": {"this_property": ["Our DFT code, r²SCAN+U single point with Bader charges (22 atoms, 160 k-points, spin-polarised): 58 s on 16 vCPUs (AMD EPYC)."]}}